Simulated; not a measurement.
{"formula": "MgFeF5", "space_group": "P2_1/c", "property": "magnetocrystalline anisotropy and orbital moments", "method": {"name": "r²SCAN with spin–orbit coupling, in the projected form, by second variation, without the spins' canting", "program": "dft", "known_error": "On insulators with first-row d³ or high-spin d⁵ ions in our tests, it missed the measured anisotropy by up to 0.35 meV per magnetic atom. On eight of those in the DFT code, second variation missed by up to 0.13 meV, which was half of that crystal's measured value, and gave the wrong sign for one with a tiny anisotropy. r²SCAN has no unique form for spins that can tilt. On 60 random magnets with small cells, in the DFT code but with older PAW data and coarser k-meshes, the spin–orbit part in its multicollinear form, which we trust less, differed from the projected form's by a median of 21%, and had the other sign for 6."}, "notes": ["In the calculated order, spins are opposed in all of the Fe–Fe pairs at 3.72 Å and in none at 5.05 Å. The real crystal's pattern can be another.", "The anisotropy is for 0 K, and includes the dipolar energy. We haven't tested the orbital moments against measurements.", "An element's sites are numbered as they come in the structure.", "The remaining notes are on the crystal's structure and ground state.", "In our tests on five chlorides and bromides, the gap in r²SCAN with a U was up to 1.5 eV too narrow. We have tested no fluoride, whose gap may be several eV too narrow.", "r²SCAN+U can choose the wrong magnetic order, or give one to a crystal that really has none."], "caution": "Some of these results are doubtful; see the notes after them.", "values": {"anisotropy_constant_MJ_per_m3": 0.0031, "anisotropy_energy_meV_per_magnetic_atom": 0.0016, "hard_axis": "[0.21 0 1]", "direction_is_clear_of_the_known_error": false, "orbital_moments_μB": {"spins along b": {"Fe": 0.011}, "spins along [1 0 0.13]": {"Fe": 0.011}}}, "structure": {"cell": {"a": 5.053, "b": 9.605, "c": 7.423, "beta": 109.14}, "sites": [["Mg", "4e", 0.0217, 0.0136, 0.2222], ["Fe", "4e", 0.3953, 0.2388, 0.6238], ["F", "4e", 0.0915, 0.1138, 0.6109], ["F", "4e", 0.1425, 0.1075, 1.0093], ["F", "4e", 0.291, 0.6415, 0.3376], ["F", "4e", 0.3298, 0.1797, 0.3563], ["F", "4e", 0.3649, 0.5911, 0.7709]], "relaxed_in": "r²SCAN+U (U = 2.5 eV on Fe)", "starting_structure": "a calculated one from the Materials Project"}, "ground_state": {"method": "r²SCAN+U", "program": "dft", "energy_above_hull_meV_per_atom": 59, "magnetic_order": "antiferromagnetic"}, "notes_on_the_results": {"notes": ["Spin–orbit coupling is added to the collinear state by second variation. In r²SCAN the spin moments within atomic spheres are Fe ±3.97, F1 ±0.10, F2 ±0.08, F3 ±0.12, F5 ±0.13 μB. This calculation leaves out the U, so its moments and gap differ from the ground state's. Without spin–orbit coupling, and on a rough k-mesh, the gap is about 2.7 eV.", "The easiest direction comes out as b. Spins along [1 0 0.13] cost 0.0016 meV per magnetic atom more, and along [0.21 0 1], the hardest, 0.0812. The barrier between the first two is K = 0.0031 MJ/m³, to within about 0.0004 from the k-points and their smearing. K is less than semilocal functionals usually miss by in an insulator, so which direction is easier isn't settled.", "In meV per magnetic atom, the energy along [1 0 0.13] less that along b is made of +0.0032 from spin–orbit coupling in second variation and −0.0015 from the dipolar fields between the atoms (without a sample's shape). Half the change in each element's spin–orbit energy is Mg +0.0000, Fe +0.0038, F −0.0004. That splits what two elements cause together equally between them, and would add up to the first part if second order were exact.", "Orbital moments are means over a site's atoms, projected on orthogonalised (Löwdin) atomic orbitals, in second variation, and positive where parallel to the atom's spin.", "The dipolar part is summed over the spin density of the run without spin–orbit coupling. It leaves out each atom's field on itself, taking an atom to be all the points that lie nearest to it. With touching spheres as the atoms, it would be −0.0037 meV per magnetic atom, in place of −0.0015.", "In its projected form, r²SCAN sees the spin density only along the direction that is being tested, so a tilt of the spins away from that direction has no exchange field. Symmetry lets the spins cant when they lie along some of these directions. The projected form leaves out the energy of that canting, which can exceed the whole anisotropy, and reverse its sign. Second variation in the multicollinear form, which includes canting but can also give an ion a false anisotropy, above all one of spin ½, would make the whole energy along [1 0 0.13] less that along b +0.0067 meV per magnetic atom, in place of +0.0016.", "The finest k-mesh has 360 points, with a smearing of 0.05 eV. The directions are compared by their free energies at that smearing. The PAW data and the cutoff, of 627 eV, are the defaults of the DFT code."]}, "run_times": {"this_property": ["r²SCAN single point (28 atoms, 45 k-points, spin-polarised): 32 s on 8 vCPUs (Intel Xeon).", "NumPy and SciPy, dipolar sum over the spin density: 23 s on 8 vCPUs (Intel Xeon).", "r²SCAN single point with force-theorem magnetic anisotropy, continued from the converged state, 2 runs (28 atoms, 45 k-points, 360-point k-mesh for the non-self-consistent bands, spin-polarised): 6.2 to 7.0 min each on 8 vCPUs (Intel Xeon).", "Together these used 1.9 vCPU-hours."]}}